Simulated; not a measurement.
{"material": "amorphous SiO₂/largely crystalline HfO₂ with an oxide layer of 75% La and 25% Al", "family": "dipole layers between amorphous silica and largely crystalline hafnia", "design": {"dopant": "La", "codopant": "Al", "share": 25}, "added_cations_1e14_per_cm2": {"Al": 1.81, "La": 5.44}, "method": "Learned potentials made this structure. NEP89 quenched the two films, and PET-MAD relaxed them, and then, with every mass set to 25 u, melted the middle of the stack at 5000 K, held it at 3200 K for 4.5 ps, cooled it to 1400 K in 9 ps and then to 100 K, and relaxed it. r²SCAN at 500 eV (PAW, Γ point, dipole correction) then relaxed it for up to 12 steps, towards 0.12 eV/Å. Atoms tagged 0 stayed where the potentials put them, and those tagged 2 moved as one body. The undoped stacks' and crystalline oxides' values were calculated beforehand in the DFT code, with the same PAW files. A threshold shift is the vacuum step of a blank, which is the same stack with a layer of HfO₂, less this stack's.", "check_against_measurements": "This method missed its check: for six elements, differences between mean shifts were 0.32 V off, where 0.25 was allowed and predicting no change gives 0.44. That supports a large change's direction, and not its size. The other quantities are unchecked. Measured with Al alone, in other stacks: +40 mV for each 10¹⁴/cm² (Suarez-Segovia et al., IEEE Electron Device Letters), and +0.12 V for 0.56 nm of its oxide (Zheng et al., IEEE Transactions on Electron Devices, 2022).", "limits": "There is no silicon channel, gate metal or fixed charge, and the layer was put at the interface by hand. The potentials have no explicit long-range electrostatics. PET-MAD's energies favour large dipoles more than r²SCAN's do, so it probably exaggerates differences between layers. The slab's free faces can set its gap. The melt's height is fixed by an assumed volume for each oxide, which the added thickness mostly repeats.", "note": "This is one small glass. Its step scatters from glass to glass by 0.6 to 1.2 V, depending on the layer, so only the mean of many is a prediction. A state's shares are as the DFT code divides it among the atoms, and another division would give other shares.", "zero_of_the_shifts": "The blank only adds HfO₂ to HfO₂, which should shift nothing, yet its vacuum step lies 0.26 ± 0.05 V from that of the stack with no layer, for an unknown cause. So the zero of these shifts is unsure by about that much, and those from the blank were mostly more negative than the measured ones.", "threshold_shift_of_all_cells_V": {"mean": -0.486, "standard_error": 0.073, "cells": 128, "mean_from_the_stack_with_no_layer": -0.221}, "r2SCAN": {"vacuum_step_hafnia_less_silica_eV": -0.952, "slab_gap_eV": 3.897, "highest_filled_state_shares": {"O": 0.94, "Si": 0.0, "Hf": 0.06, "La": 0.0, "Al": 0.0}, "lowest_empty_state_shares": {"O": 0.4, "Si": 0.0, "Hf": 0.6, "La": 0.0, "Al": 0.0}, "threshold_shift_V": -0.324, "largest_force_left_eV_per_angstrom": 0.086, "dopants": {"Al": {"effective_coordination_number": 3.98, "oxygen_bond_angstrom": 1.761, "share_of_its_oxygens_on_Si": 0.5, "share_of_its_oxygens_on_Hf": 0.38}, "La": {"effective_coordination_number": 5.45, "oxygen_bond_angstrom": 2.443, "share_of_its_oxygens_on_Si": 0.5, "share_of_its_oxygens_on_Hf": 0.54}}, "Si_O_Si_bridges": 42, "oxygens_on_one_Si": 12, "O_O_bonds": 0}, "structure_from_the_learned_potentials": {"cell_angstrom": [10.5, 10.5, 29.0], "elements": "O O O O O O Si O Si Si Si O O O O O Si Si Si O O O O O O Si Si Si O O O Si O O O O Si O O O O Si O O O O Si Si O O Si Si O O Si O O O O O Si Si Si Si O O O Si O O O Si O O Hf O O Hf Hf Hf O O O Hf O O O O Hf O O O Hf O O Hf O O O O Hf O Hf O O Hf O O O O O O Hf Hf Hf O Hf Hf O O O Hf Hf O Hf O O O Hf O Hf O O O O O O O O Hf Hf O O Hf O O O O O La O O La La La La O O Al La Al O O O", "tags": "01000110010010111010110110011101111010000110111101110000110000011010101022221112112112212212212122211122122221112211111112221112121121212122221111111111111111111111", "positions_angstrom": [[2.609, 7.785, 8.24], [5.523, 5.878, 11.686], [5.663, 5.964, 8.457], [4.306, 8.141, 6.292], [8.296, 1.01, 6.129], [2.786, 8.712, 14.054], [8.789, 3.456, 11.445], [8.242, 5.737, 7.452], [5.286, 4.387, 8.391], [1.579, 5.766, 10.988], [10.488, 8.053, 6.406], [6.395, 3.799, 7.382], [3.939, 5.232, 13.83], [2.153, 3.563, 5.672], [5.578, 3.663, 9.797], [1.2, 9.72, 9.501], [2.536, 1.939, 13.829], [8.825, 5.439, 5.966], [1.277, 8.172, 9.039], [3.838, 4.085, 7.729], [4.566, 1.322, 9.98], [3.935, 3.632, 11.683], [0.274, 1.742, 5.962], [8.19, 1.999, 11.094], [7.64, 7.216, 12.48], [6.728, 1.001, 6.459], [0.624, 3.317, 6.206], [4.165, 8.659, 14.968], [7.556, 6.756, 9.886], [9.437, 10.331, 10.603], [6.477, 1.127, 8.087], [5.634, 0.347, 9.23], [0.524, 5.642, 12.226], [6.751, 10.351, 10.334], [5.838, 2.017, 12.14], [6.797, 8.0, 7.476], [0.541, 3.432, 9.373], [1.538, 8.068, 5.888], [9.853, 0.628, 8.156], [2.889, 5.972, 6.217], [6.051, 10.086, 6.035], [4.16, 5.17, 12.26], [9.657, 3.836, 10.105], [4.785, 4.361, 5.312], [1.51, 0.723, 14.491], [0.805, 1.862, 9.823], [2.115, 10.048, 13.43], [0.087, 0.414, 9.568], [9.567, 6.902, 5.668], [1.603, 4.495, 9.995], [7.99, 0.402, 11.256], [7.074, 6.144, 11.375], [9.976, 4.324, 5.636], [4.895, 9.647, 8.356], [7.15, 6.618, 8.269], [6.222, 2.207, 5.475], [5.473, 8.726, 13.975], [1.035, 7.192, 10.323], [7.487, 4.775, 5.203], [0.604, 3.731, 7.76], [3.409, 4.463, 6.195], [5.507, 8.925, 7.038], [6.265, 3.812, 5.761], [4.985, 2.628, 10.932], [3.046, 6.087, 11.484], [0.049, 7.833, 8.058], [9.544, 3.316, 12.883], [2.859, 7.511, 6.657], [7.78, 4.7, 11.579], [9.984, 9.557, 6.057], [7.965, 10.319, 12.782], [9.77, 0.587, 6.549], [8.905, 3.728, 21.783], [1.912, 8.979, 21.79], [7.155, 10.392, 22.268], [3.655, 1.333, 23.797], [3.931, 2.649, 19.663], [7.167, 10.13, 17.548], [1.982, 9.459, 19.595], [5.407, 2.48, 23.371], [0.5, 4.907, 15.03], [7.089, 7.036, 15.965], [3.661, 9.024, 23.748], [7.414, 8.2, 14.396], [0.277, 1.171, 16.719], [1.908, 6.257, 21.98], [7.158, 6.583, 23.792], [10.488, 10.122, 20.157], [7.157, 5.142, 22.267], [1.908, 3.729, 21.786], [6.784, 10.309, 19.89], [5.41, 3.726, 21.784], [3.656, 10.392, 22.272], [7.134, 5.035, 20.195], [8.907, 8.977, 21.786], [6.902, 2.908, 17.139], [0.159, 6.583, 23.795], [5.406, 1.005, 21.983], [7.158, 1.334, 23.793], [9.413, 7.897, 14.453], [1.854, 3.113, 19.615], [5.734, 8.745, 17.811], [8.906, 2.48, 23.368], [3.658, 3.775, 23.742], [5.333, 6.395, 18.577], [1.909, 7.728, 23.372], [1.908, 1.007, 21.982], [0.157, 1.335, 23.795], [3.659, 6.581, 23.793], [7.219, 7.708, 20.13], [2.173, 3.561, 17.763], [3.4, 5.065, 20.098], [0.157, 10.394, 22.271], [3.658, 5.142, 22.267], [8.929, 4.462, 19.425], [10.105, 2.695, 19.365], [5.375, 1.283, 19.646], [5.288, 4.472, 19.374], [9.192, 6.385, 18.742], [1.919, 9.493, 17.694], [6.661, 2.807, 19.273], [5.408, 7.729, 23.368], [1.907, 2.48, 23.37], [0.156, 9.025, 23.746], [5.389, 8.253, 19.767], [1.516, 6.253, 17.364], [5.282, 4.094, 17.355], [8.907, 1.004, 21.98], [1.906, 6.334, 19.284], [5.406, 8.977, 21.784], [9.113, 8.173, 19.776], [8.439, 4.189, 17.47], [5.408, 6.254, 21.978], [1.687, 1.158, 19.132], [7.155, 9.026, 23.743], [4.247, 7.333, 15.926], [7.157, 3.776, 23.745], [3.308, 7.787, 19.654], [0.154, 3.776, 23.742], [0.157, 5.144, 22.268], [8.908, 7.729, 23.371], [8.908, 6.256, 21.981], [0.659, 7.766, 19.802], [10.098, 0.896, 18.554], [0.946, 9.636, 12.468], [1.679, 3.118, 13.247], [8.307, 1.336, 17.518], [7.528, 9.941, 15.548], [7.213, 2.298, 15.238], [5.675, 0.901, 14.065], [0.472, 4.945, 20.076], [3.21, 0.716, 12.878], [9.29, 1.223, 15.058], [9.941, 8.043, 12.211], [9.792, 6.275, 16.444], [2.936, 4.894, 15.885], [3.913, 10.275, 20.098], [8.942, 9.365, 18.17], [0.415, 4.301, 13.41], [2.71, 0.988, 16.934], [5.644, 7.138, 17.012], [4.206, 10.124, 15.643], [5.626, 1.075, 17.631], [3.58, 2.384, 14.963]]}, "structure_after_r2SCAN": {"cell_angstrom": [10.5, 10.5, 29.0], "elements": "O O O O O O Si O Si Si Si O O O O O Si Si Si O O O O O O Si Si Si O O O Si O O O O Si O O O O Si O O O O Si Si O O Si Si O O Si O O O O O Si Si Si Si O O O Si O O O Si O O Hf O O Hf Hf Hf O O O Hf O O O O Hf O O O Hf O O Hf O O O O Hf O Hf O O Hf O O O O O O Hf Hf Hf O Hf Hf O O O Hf Hf O Hf O O O Hf O Hf O O O O O O O O Hf Hf O O Hf O O O O O La O O La La La La O O Al La Al O O O", "tags": "01000110010010111010110110011101111010000110111101110000110000011010101022221112112112212212212122211122122221112211111112221112121121212122221111111111111111111111", "positions_angstrom": [[2.609, 7.785, 8.24], [5.513, 5.959, 11.49], [5.663, 5.964, 8.457], [4.306, 8.141, 6.292], [8.296, 1.01, 6.129], [2.765, 8.908, 13.818], [8.76, 3.507, 11.398], [8.242, 5.737, 7.452], [5.286, 4.387, 8.391], [1.558, 5.818, 10.944], [10.488, 8.053, 6.406], [6.395, 3.799, 7.382], [4.132, 5.327, 13.736], [2.153, 3.563, 5.672], [5.621, 3.654, 9.766], [1.226, 9.773, 9.426], [2.522, 2.136, 13.53], [8.825, 5.439, 5.966], [1.285, 8.218, 9.013], [3.838, 4.085, 7.729], [4.541, 1.341, 9.93], [3.982, 3.669, 11.633], [0.274, 1.742, 5.962], [8.235, 2.025, 11.037], [7.623, 7.304, 12.406], [6.728, 1.001, 6.459], [0.624, 3.317, 6.206], [4.127, 8.903, 14.747], [7.608, 6.79, 9.845], [9.416, 10.342, 10.532], [6.477, 1.127, 8.087], [5.618, 0.352, 9.218], [0.43, 5.735, 12.113], [6.74, 10.358, 10.307], [5.916, 2.032, 12.025], [6.797, 8.0, 7.476], [0.53, 3.466, 9.371], [1.538, 8.068, 5.888], [9.853, 0.628, 8.156], [2.889, 5.972, 6.217], [6.051, 10.086, 6.035], [4.216, 5.228, 12.165], [9.64, 3.895, 10.073], [4.785, 4.361, 5.312], [1.49, 0.933, 14.21], [0.788, 1.902, 9.835], [2.099, 10.242, 13.173], [0.099, 0.445, 9.558], [9.567, 6.902, 5.668], [1.592, 4.547, 9.955], [7.985, 0.436, 11.193], [7.083, 6.208, 11.323], [9.976, 4.324, 5.636], [4.895, 9.647, 8.356], [7.15, 6.618, 8.269], [6.222, 2.207, 5.475], [5.453, 9.0, 13.787], [1.072, 7.263, 10.299], [7.487, 4.775, 5.203], [0.604, 3.731, 7.76], [3.409, 4.463, 6.195], [5.507, 8.925, 7.038], [6.265, 3.812, 5.761], [4.998, 2.636, 10.878], [3.016, 6.099, 11.48], [0.049, 7.833, 8.058], [9.507, 3.381, 12.851], [2.859, 7.511, 6.657], [7.751, 4.747, 11.55], [9.984, 9.557, 6.057], [8.002, 10.333, 12.703], [9.77, 0.587, 6.549], [8.914, 4.175, 21.481], [1.921, 9.426, 21.488], [7.164, 10.84, 21.966], [3.664, 1.78, 23.495], [3.934, 3.053, 19.427], [7.174, 10.505, 17.362], [1.969, 9.87, 19.316], [5.416, 2.927, 23.069], [0.539, 5.083, 14.874], [7.082, 7.379, 15.756], [3.67, 9.471, 23.446], [7.408, 8.526, 14.185], [0.265, 1.593, 16.423], [1.918, 6.704, 21.678], [7.167, 7.031, 23.49], [10.482, 10.55, 19.876], [7.166, 5.59, 21.964], [1.917, 4.176, 21.483], [6.792, 10.739, 19.587], [5.419, 4.173, 21.482], [3.666, 10.839, 21.969], [7.146, 5.442, 19.902], [8.916, 9.424, 21.484], [6.919, 3.302, 16.88], [0.168, 7.03, 23.492], [5.415, 1.453, 21.68], [7.167, 1.781, 23.49], [9.412, 8.149, 14.298], [1.854, 3.499, 19.343], [5.724, 9.118, 17.545], [8.915, 2.928, 23.066], [3.668, 4.222, 23.44], [5.328, 6.782, 18.358], [1.918, 8.175, 23.07], [1.917, 1.454, 21.68], [0.166, 1.782, 23.493], [3.668, 7.029, 23.491], [7.225, 8.132, 19.853], [2.213, 3.865, 17.492], [3.399, 5.474, 19.808], [0.166, 10.841, 21.968], [3.667, 5.59, 21.964], [8.941, 4.862, 19.16], [10.13, 3.1, 19.081], [5.35, 1.686, 19.332], [5.295, 4.86, 19.12], [9.201, 6.778, 18.478], [1.812, 9.849, 17.426], [6.656, 3.197, 19.0], [5.417, 8.176, 23.066], [1.916, 2.927, 23.068], [0.166, 9.472, 23.444], [5.379, 8.639, 19.499], [1.539, 6.607, 17.131], [5.283, 4.486, 17.093], [8.916, 1.451, 21.678], [1.91, 6.754, 19.04], [5.415, 9.424, 21.481], [9.124, 8.572, 19.502], [8.453, 4.574, 17.212], [5.417, 6.702, 21.676], [1.696, 1.541, 18.858], [7.164, 9.473, 23.44], [4.229, 7.597, 15.718], [7.166, 4.224, 23.442], [3.304, 8.205, 19.385], [0.164, 4.223, 23.439], [0.166, 5.591, 21.965], [8.917, 8.176, 23.069], [8.917, 6.703, 21.678], [0.654, 8.172, 19.567], [10.101, 1.304, 18.262], [0.935, 9.806, 12.217], [1.646, 3.294, 12.929], [8.297, 1.725, 17.296], [7.487, 10.275, 15.352], [7.214, 2.657, 15.005], [5.618, 1.177, 14.071], [0.483, 5.352, 19.793], [3.198, 0.898, 12.612], [9.257, 1.497, 14.787], [9.938, 8.155, 12.087], [9.808, 6.577, 16.194], [2.985, 5.216, 15.726], [3.916, 10.688, 19.79], [8.966, 9.759, 17.899], [0.381, 4.416, 13.3], [2.653, 1.326, 16.645], [5.65, 7.488, 16.787], [4.113, 10.354, 15.445], [5.616, 1.469, 17.313], [3.55, 2.598, 14.672]]}, "run_times": ["melt and quench of 2 cells with the learned potential PET-MAD, 64 runs (164 atoms): 2,437 to 4,564 s each on 4 vCPUs (AMD EPYC, Intel Xeon).", "r²SCAN relaxation, 128 runs (164 atoms): 139 to 1,220 s each on 16 vCPUs (AMD EPYC, Intel Xeon).", "HSE06 single point, 4 runs (164 atoms): 522 to 1,167 s each on 16 vCPUs (AMD EPYC, Intel Xeon)."]}